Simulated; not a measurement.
{"formula": "Cr5Si3", "space_group": "I4/mcm", "property": "surface energy and work function", "of": {"face": "(1 1 0)", "termination": "half a plane of Si, with 2 Cr at 0.96 Å beneath it as cut"}, "method": {"name": "r²SCAN on a slab", "program": "dft", "known_error": "In our r²SCAN tests on four faces of Fe and Ni, work functions were 0.25 to 1.0 eV too low, and Fe's mean surface energy matched measurement; other magnets' are untested."}, "notes": ["The slab was started in the crystal's magnetic order, and no other was tried at the face.", "The surface stress is rough: in our test on one face of a metal, it went from 0.8 to 1.9 N/m with the mesh and the thickness.", "The moments are sizes, for each element's outermost atoms, however deep those lie. Each is within a sphere whose radius is about 0.4 of its atom's shortest bond, so a change in that bond at the face changes the value by that alone.", "The cut leaves half of one plane on each side, and a face that ends in a whole plane can have very different values.", "The cut breaks 39.9 Cr–Si (2.41 to 2.50 Å), 20.0 Cr–Cr (3.01 to 3.07 Å) and 3.3 Si–Si (2.32 Å) bonds per nm², for the two new faces together.", "The slab is bare and stoichiometric. A learned potential (PET-OMat) chose its cut and starting positions, from which r²SCAN relaxed it. A reconstruction may have been missed, and no other thickness was tried.", "The remaining notes are on the crystal's structure and ground state.", "A real form can lie above another if it is made at high pressure or temperature. DFT can also misrank two forms, as r²SCAN puts rutile above anatase, and hcp Co above bcc.", "r²SCAN puts the magnetic metals Cr, Fe and Co too low in energy beside many of their compounds, so one that has been made can seem unstable, most of all where that element is among its competing phases.", "r²SCAN can give a metal moments that are too large, or that the real one lacks, and can choose the wrong order."], "caution": "Some of these results are doubtful; see the notes after them.", "structure": {"cell": {"a": 9.171, "c": 4.637}, "sites": [["Cr", "4b", 0, 0.5, 0.25], ["Cr", "16k", 0.078, 0.2262, 0], ["Si", "4a", 0, 0, 0.25], ["Si", "8h", 0.1647, 0.6647, 0]], "relaxed_in": "r²SCAN", "starting_structure": "a measured one from the Crystallography Open Database", "slab": {"atoms": 64, "thickness_A": 13.0, "surface_cell": {"a": 6.89, "b": 9.27, "gamma": 109.7}}}, "values": {"surface_energy_J_per_m2": 1.75, "work_function_eV": 4.84, "tensile_surface_stress_averaged_over_directions_N_per_m": 1.8, "outer_atoms_move_out_from_slab_middle_A": {"Si": 0.13}, "moment_within_spheres_of_topmost_atoms_μB": {"Cr": {"least": 2.76, "greatest": 3.18}}, "their_moment_within_spheres_in_the_crystal_μB": {"Cr": 1.28}}, "ground_state": {"method": "r²SCAN", "program": "dft", "energy_above_hull_meV_per_atom": 26, "magnetic_order": "antiferromagnetic"}, "notes_on_the_results": {"notes": ["Another cut of this face, which the learned potential puts about as low or lower, wasn't calculated to the end or failed a check.", "The remaining notes are on the crystal's structure and ground state.", "The crystal lies 26 meV per atom above another structure of this formula, one built by analogy with a form of Mn₅Si₃, in space group P6_3/mcm.", "In its magnetic order, a distortion strains the crystal by up to 0.6% and shifts atoms by up to 0.04 Å, which is averaged out in the structure that is given."]}, "run_times": {"this_property": ["The learned potential PET-OMat, first guess at the structure, which DFT may not use (16 atoms): 8 s on 4 vCPUs (AMD EPYC).", "The learned potential PET-OMat, screening and relaxations of candidate slabs, 3 runs (at most 96 atoms): from 69 s (1 face) to 2.5 min (12 faces) on 16 vCPUs, summing to 5.0 min.", "r²SCAN relaxation in a fixed cell, with its SCF unconverged (48 atoms, 32 k-points, spin-polarised, cell with vacuum): 14 min on 16 vCPUs (AMD EPYC).", "r²SCAN relaxation in a fixed cell (48 atoms, 32 k-points, spin-polarised, cell with vacuum, 8 steps): 62 min on 32 vCPUs (AMD EPYC).", "r²SCAN relaxation in a fixed cell, 3 runs (spin-polarised, cell with vacuum): from 24 min (32 atoms, 64 k-points, 7 steps) to 63 min (48 atoms, 36 k-points, 11 steps) on 16 vCPUs, summing to 2.1 h.", "r²SCAN single point, 8 runs (spin-polarised): from 2.7 min (16 atoms, 1,024 k-points) to 2.6 h (64 atoms, 48 k-points, cell with vacuum) on 16 vCPUs, summing to 3.7 h.", "Together these used 131 vCPU-hours.", "These runs were for 4 cuts of its faces together."]}}